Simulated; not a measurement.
{"formula": "Pr(SO4)Cl", "space_group": "P2_1/c", "property": "Bader charges", "method": {"name": "r²SCAN, with Bader's analysis of the density", "program": "our DFT code", "known_error": "In our tests on ten compounds of lanthanides with 4f in the core, our DFT code's charge on the lanthanide was 0.03 to 0.08 e higher than VASP's, and no other element's differed by more."}, "notes": ["A Bader charge is not an oxidation state: in a salt it's usually smaller, and in an alloy it also counts how the atoms share the space.", "Our own script averages the atoms' charges, and gives any maximum of the density on a bond between two like atoms of a non-metal or metalloid to those atoms.", "The remaining notes are on the crystal's structure and ground state.", "Pr is calculated as trivalent, with its 4f electrons held in the core, so their moment and levels are left out. Its PAW file is pslibrary's, regenerated with an added f projector that was set by agreement with VASP.", "Pr's filled 4f level can really lie above the anions' bands, and narrow the gap greatly.", "The gap in r²SCAN is usually too narrow, unless a real 4f level lies inside it."], "values": {"mean_charges_e": {"Pr": 2.35, "S": 4.11, "Cl": -0.72, "O": -1.43}, "mean_basin_volumes_Å3": {"Pr": 17.0, "S": 3.4, "Cl": 27.6, "O": 14.6}}, "structure": {"cell": {"a": 6.702, "b": 8.12, "c": 8.584, "beta": 114.07}, "sites": [["Pr", "4e", 0.1141, 0.1954, 0.2243], ["S", "4e", 0.278, 0.583, 0.0652], ["Cl", "4e", 0.2324, 0.0358, 0.9717], ["O", "4e", 0.1273, 0.6854, 0.112], ["O", "4e", 0.1768, 0.5821, 0.8726], ["O", "4e", 0.2892, 0.0877, 0.6236], ["O", "4e", 0.494, 0.6573, 0.1266]], "relaxed_in": "r²SCAN", "starting_structure": "a calculated one from the Materials Project"}, "ground_state": {"method": "r²SCAN", "program": "our DFT code", "energy_above_hull_meV_per_atom": 0, "magnetic_order_without_4f_moments": "none"}, "run_times": {"this_property": ["Our DFT code, r²SCAN single point with Bader charges (28 atoms, 96 k-points): 27 s on 16 vCPUs (AMD EPYC)."]}}